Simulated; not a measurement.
{"formula": "LiC3O3N3H3Cl", "space_group": "R3m", "property": "Bader charges", "method": {"name": "r²SCAN+rVV10, with Bader's analysis of the density", "program": "our DFT code", "known_error": "In our tests on over 100 crystals, our DFT code's and VASP's mean charges of an element differed by 0.01 e in the median, and by about 0.3 e at most, in perchlorates, where our DFT code's match a calculation with all the electrons."}, "notes": ["A Bader charge is not an oxidation state: in a salt it's usually smaller, and in an alloy it also counts how the atoms share the space.", "Our own script averages the atoms' charges, and gives any maximum of the density on a bond between two like atoms of a non-metal or metalloid to those atoms.", "The remaining notes are on the crystal's structure and ground state.", "The gap in r²SCAN+rVV10 is typically 20 to 30% too narrow, by our tests."], "structure": {"cell": {"a": 7.701, "c": 9.199}, "sites": [["Li", "3a", 0, 0, 0], ["C", "9b", 0.105, 0.895, 0.6066], ["O", "9b", 0.1966, 0.8034, 0.606], ["N", "9b", 0.2333, 0.7667, 0.2733], ["H", "9b", 0.1559, 0.8441, 0.2709], ["Cl", "3a", 0, 0, 0.2577]], "relaxed_in": "r²SCAN+rVV10", "starting_structure": "a measured one from the Crystallography Open Database"}, "values": {"mean_charges_e": {"Li": 0.91, "C": 2.05, "O": -1.29, "N": -1.33, "H": 0.52, "Cl": -0.77}, "mean_basin_volumes_Å3": {"Li": 3.2, "C": 4.0, "O": 19.7, "N": 13.8, "H": 2.5, "Cl": 34.3}}, "ground_state": {"method": "r²SCAN+rVV10", "program": "our DFT code", "energy_above_hull_meV_per_atom": 0, "magnetic_order": "none"}, "run_times": {"this_property": ["Our DFT code, r²SCAN+rVV10 single point with Bader charges (14 atoms, 256 k-points): 17 s on 4 vCPUs (AMD EPYC)."]}}